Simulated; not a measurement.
{"material": "amorphous Hf₃₇Zr₃₃Al₃₀ oxynitride with 15% N", "family": "amorphous high-κ oxides", "design": {"base": "Zr", "second": "Hf", "second_percent": 37, "third": "Al", "third_percent": 30, "fourth": null, "fourth_percent": 0, "nitrogen": 15}, "nominal_atomic_percent": {"Al": 11.03, "Hf": 13.6, "N": 9.49, "O": 53.76, "Zr": 12.13}, "method": "One cell of this glass, which learned potentials quenched from the melt and DFT then relaxed. One cell's values scatter about the glass's. Springs kept the hot anions from pairing. So fast a quench leaves more disorder than a real glass has, and the composition may really crystallise or unmix. VASP then calculated the cells in r²SCAN+rVV10 at one k-point, without spin. A cell counts as relaxed if no force is over 0.15 eV/Å. A learned potential proposes how the ions follow a strain or a field, and directions in which it slides are pinned. That can leave one cell's modulus a fifth too high. The moduli are Voigt's averages, an upper bound. Neighbours are counted within 1.32 times the cation's usual distance to its three nearest anions, and their means are over the cations. The mean bond length averages each kind of bond's median. The formation energy is from the elements' crystals and molecules, whose runs had their own cutoff and k-meshes, with no correction. The electrons' responses are plain r²SCAN's. The spectrum is of independent electrons on a finer mesh, with the empty bands raised by HSE06's shift. Tauc's line is fitted where α is 30,000 to 200,000 per cm, and no gap is given where it ends well below the cells' lowest transitions. The index is at 633 nm, from ε∞ in a finite field, with that spectrum's dispersion.", "check_against_measurements": {"summary": "Against measurements on dense films and bulk glasses of oxides and oxynitrides, this method's mean error, and its root-mean-square error in a change, were: density 1% low and 5% (45 cases); Young's modulus 18% low and 21% (29 cases); index 1% high and 3% (34 cases); dielectric constant κ 3% low and 37% (76 cases); Tauc gap 13% low and 23% (31 cases, and 1 with no value). Over amorphous materials of all sorts, they were 1% high and 2% for 50 bond lengths, and 1% high and 13% for 53 coordination numbers. No formation energy or thermal conductivity was compared.", "properties": {"density": {"bar": "met", "least_change_taken_as_resolved": "12%"}, "Young's modulus": {"bar": "missed, with an error in a change of 21% (23% among films), against a bar of 11% and 64% for predicting no change", "least_change_taken_as_resolved": "26%"}, "refractive index": {"bar": "missed, with an error in a change of 4.1% among films, against a bar of 3.5% and 19% for predicting no change", "least_change_taken_as_resolved": "7%"}, "dielectric constant κ": {"bar": "missed, with an error in a change of 37% (45% among films), against a bar of 15% and 90% for predicting no change", "least_change_taken_as_resolved": "57%"}, "Tauc gap": {"bar": "missed, with an error in a change of 23%, against a bar of 9% and 39% for predicting no change", "least_change_taken_as_resolved": "26%"}, "mean bond length": {"bar": "missed, with an error in a change of 2.7% among films, against a bar of 2% and 22% for predicting no change", "least_change_taken_as_resolved": "4%"}, "mean coordination number": {"bar": "missed, with an error in a change of 13% (15% among films), against a bar of 10% and 69% for predicting no change", "least_change_taken_as_resolved": "17%"}}}, "known_limit": "In the comparison with measurements, five of nine films with much La or Zr had a calculated κ of 1.6 to 1.8 times the measured one, though two of LaLuO₃ had a third too little. So a rise in κ that comes from adding either may not be real.", "atoms_in_the_cell": {"Al": 11, "Hf": 13, "N": 9, "O": 53, "Zr": 12}, "density_g_per_cm3": 6.828, "youngs_modulus_gpa": 139.479, "mean_coordination": 5.889, "mean_bond_length_angstrom": 2.06, "formation_energy_ev_per_atom": -3.259, "static_dielectric_constant": 20.759, "refractive_index": 2.163, "tauc_gap_ev": 4.198, "bulk_modulus_gpa": 134.002, "shear_modulus_gpa": 52.573, "electronic_dielectric_constant": 4.505, "hse06_gap_between_levels_at_gamma_ev": 4.357, "failures": [], "structure_from_the_learned_potential": {"cubic_cell_side_angstrom": 10.46, "positions_angstrom": {"Al": [[4.447, 1.272, 5.828], [5.473, 8.546, 9.6], [0.274, 1.142, 2.033], [4.564, 8.235, 2.347], [5.174, 5.993, 7.44], [7.901, 4.213, 6.611], [5.206, 1.233, 0.749], [2.321, 6.125, 1.053], [0.652, 7.551, 9.061], [0.247, 10.364, 8.585], [2.809, 3.69, 7.501]], "Hf": [[10.201, 8.505, 3.275], [7.417, 6.3, 4.064], [7.614, 3.365, 0.797], [5.539, 2.753, 8.514], [5.262, 8.762, 5.664], [8.832, 2.93, 3.901], [0.513, 0.707, 5.669], [8.302, 5.759, 8.894], [5.231, 3.472, 3.293], [2.278, 8.181, 6.363], [8.582, 8.361, 6.287], [7.409, 8.087, 1.289], [7.098, 0.12, 3.441]], "N": [[4.117, 1.937, 9.805], [6.753, 1.767, 10.237], [9.508, 4.721, 7.383], [4.155, 7.06, 6.35], [1.072, 9.248, 4.907], [1.64, 0.8, 10.089], [2.443, 1.307, 4.844], [0.934, 9.903, 2.253], [3.834, 8.384, 4.122]], "O": [[9.646, 10.015, 6.925], [8.606, 9.384, 4.331], [6.473, 4.362, 9.656], [8.846, 4.214, 2.271], [4.354, 4.479, 7.89], [6.858, 7.423, 5.536], [6.331, 8.095, 3.044], [7.845, 4.403, 4.882], [2.072, 7.393, 10.239], [3.289, 4.309, 3.482], [9.119, 3.918, 9.956], [5.389, 0.079, 4.519], [8.691, 7.016, 2.569], [6.851, 5.434, 7.266], [1.622, 2.283, 2.083], [1.106, 1.207, 7.555], [7.692, 6.329, 0.342], [6.182, 4.58, 1.737], [8.72, 7.457, 7.994], [5.561, 5.473, 4.094], [10.376, 9.081, 9.824], [1.644, 3.535, 8.869], [7.521, 2.871, 7.658], [4.131, 9.601, 9.501], [9.219, 1.046, 8.865], [0.762, 7.059, 2.127], [1.687, 9.216, 8.094], [1.232, 4.7, 1.138], [8.645, 9.587, 1.827], [6.976, 9.541, 6.728], [1.916, 4.106, 6.074], [9.623, 2.251, 6.304], [7.144, 9.11, 9.887], [4.345, 2.254, 1.932], [10.105, 6.311, 9.84], [6.195, 10.422, 1.599], [5.08, 2.71, 5.034], [1.032, 6.889, 7.405], [10.351, 1.547, 3.799], [5.387, 7.765, 0.768], [9.379, 6.844, 5.048], [3.529, 4.854, 0.235], [3.652, 6.654, 2.155], [3.775, 9.93, 6.558], [7.1, 2.302, 2.758], [5.791, 1.192, 7.215], [1.782, 6.623, 4.956], [3.554, 9.602, 1.76], [9.256, 1.677, 1.238], [7.779, 1.379, 4.92], [0.068, 4.168, 4.29], [5.44, 6.925, 8.916], [3.612, 2.148, 7.243]], "Zr": [[1.927, 9.413, 0.471], [3.082, 0.545, 8.478], [8.18, 0.347, 0.068], [1.809, 3.112, 4.019], [7.847, 0.976, 6.896], [5.315, 5.663, 0.266], [10.157, 2.977, 8.315], [3.646, 6.26, 4.309], [2.527, 2.889, 0.329], [9.946, 5.662, 1.284], [2.631, 10.053, 3.633], [0.331, 5.511, 5.907]]}}, "structure_relaxed_by_dft": {"cubic_cell_side_angstrom": 10.445, "positions_angstrom": {"Al": [[4.395, 1.27, 5.809], [5.49, 8.538, 9.558], [0.272, 1.152, 2.04], [4.571, 8.233, 2.323], [5.175, 5.978, 7.426], [7.894, 4.197, 6.602], [5.185, 1.214, 0.748], [2.307, 6.134, 1.054], [0.641, 7.549, 9.033], [0.24, 10.357, 8.579], [2.797, 3.69, 7.502]], "Hf": [[10.196, 8.484, 3.279], [7.405, 6.289, 4.036], [7.585, 3.372, 0.787], [5.525, 2.75, 8.488], [5.257, 8.755, 5.683], [8.827, 2.936, 3.889], [0.505, 0.7, 5.663], [8.288, 5.75, 8.882], [5.232, 3.476, 3.295], [2.274, 8.154, 6.366], [8.56, 8.345, 6.282], [7.41, 8.076, 1.275], [7.104, 0.144, 3.423]], "N": [[4.112, 1.92, 9.789], [6.731, 1.758, 10.22], [9.5, 4.706, 7.374], [4.155, 7.047, 6.332], [1.082, 9.23, 4.897], [1.606, 0.793, 10.078], [2.467, 1.295, 4.859], [0.914, 9.896, 2.262], [3.847, 8.365, 4.098]], "O": [[9.632, 9.998, 6.918], [8.608, 9.376, 4.336], [6.447, 4.354, 9.658], [8.806, 4.224, 2.276], [4.344, 4.473, 7.87], [6.852, 7.412, 5.516], [6.326, 7.997, 3.014], [7.839, 4.389, 4.878], [2.076, 7.387, 10.202], [3.286, 4.31, 3.455], [9.108, 3.928, 9.962], [5.393, 0.062, 4.507], [8.714, 7.017, 2.552], [6.849, 5.416, 7.256], [1.633, 2.269, 2.099], [1.099, 1.211, 7.543], [7.678, 6.308, 0.34], [6.173, 4.608, 1.759], [8.734, 7.447, 7.989], [5.556, 5.441, 4.134], [10.333, 9.073, 9.812], [1.646, 3.529, 8.87], [7.512, 2.864, 7.662], [4.147, 9.583, 9.44], [9.209, 1.055, 8.851], [0.802, 7.056, 2.095], [1.648, 9.189, 8.081], [1.239, 4.687, 1.16], [8.61, 9.591, 1.841], [6.962, 9.519, 6.755], [1.908, 4.088, 6.066], [9.605, 2.253, 6.288], [7.157, 9.1, 9.869], [4.334, 2.278, 1.911], [10.095, 6.307, 9.831], [6.153, 10.389, 1.618], [5.062, 2.7, 5.029], [1.034, 6.861, 7.393], [10.343, 1.549, 3.808], [5.388, 7.786, 0.744], [9.358, 6.835, 5.034], [3.513, 4.856, 0.217], [3.683, 6.637, 2.122], [3.748, 9.906, 6.546], [7.073, 2.299, 2.756], [5.773, 1.194, 7.184], [1.781, 6.618, 4.948], [3.537, 9.589, 1.736], [9.23, 1.692, 1.263], [7.767, 1.385, 4.91], [0.077, 4.169, 4.259], [5.463, 6.909, 8.897], [3.599, 2.148, 7.245]], "Zr": [[1.876, 9.386, 0.49], [3.071, 0.542, 8.478], [8.176, 0.352, 0.067], [1.825, 3.114, 4.03], [7.828, 0.98, 6.884], [5.292, 5.679, 0.286], [10.153, 2.972, 8.312], [3.65, 6.256, 4.295], [2.544, 2.895, 0.362], [9.931, 5.639, 1.28], [2.645, 10.034, 3.632], [0.327, 5.502, 5.888]]}}, "run_times": ["melt and quench on the learned potential PET-MAD-S 1.6 (with VASP's single points, to correct its pressure), 6 runs (98 to 103 atoms): 4,944 to 9,598 s each on 4 vCPUs (AMD EPYC).", "r²SCAN+rVV10 relaxation in VASP, 6 runs (98 to 103 atoms): 290 to 956 s each on 16 vCPUs (AMD EPYC).", "r²SCAN response to a field in VASP, 4 runs (98 atoms): 1,344 to 1,897 s each on 16 vCPUs (AMD EPYC, Intel Xeon).", "r²SCAN+rVV10 force constants in VASP, 4 runs (98 atoms): 437 to 934 s each on 16 vCPUs (AMD EPYC, Intel Xeon).", "r²SCAN+rVV10 elastic constants in VASP, 6 runs (98 to 103 atoms): 635 to 1,197 s each on 16 vCPUs (AMD EPYC, Intel Xeon).", "HSE06 levels in VASP, 4 runs (98 atoms): 138 to 516 s each on 16 vCPUs (AMD EPYC, Intel Xeon).", "r²SCAN optical spectrum in VASP, 4 runs (98 atoms): 402 to 722 s each on 16 vCPUs (AMD EPYC, Intel Xeon)."]}